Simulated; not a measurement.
{"formula": "ScHf2P2", "space_group": "P4/mbm", "property": "electric field gradients and quadrupole couplings", "method": {"name": "r²SCAN", "program": "dft", "known_error": "In our tests on 74 crystals, 83 quadrupole couplings of various elements lay typically 10% from the measured ones, and within 25% four times in five, though small ones can be far off."}, "notes": ["The gradients are for atoms at rest. Vzz is the tensor's principal value of largest size. A coupling is the size of eQVzz/h, for the isotope's tabulated quadrupole moment Q (Stone, IAEA, INDC(NDS)-0833, 2021).", "Spin–orbit coupling is left out, which can move the gradients at and beside Hf. In our tests it moved some heavy elements' by next to nothing, and Bi's in Bi₂Se₃ by over half."], "caution": "Some of these results are doubtful; see the notes after them.", "structure": {"cell": {"a": 7.029, "c": 3.51}, "sites": [["Sc", "2a", 0, 0, 0], ["Hf", "4h", 0.1558, 0.6558, 0.5], ["P", "4g", 0.3579, 0.8579, 0]], "relaxed_in": "r²SCAN", "starting_structure": "a calculated one from the Alexandria database"}, "values": {"sites": {"Sc": {"Vzz_1e21_V_per_m2": -3.98, "asymmetry": 0.0, "Vzz_axis": "along c", "isotope": "45Sc", "quadrupole_coupling_size_MHz": 21.2, "highest_NQR_line_MHz": 4.54}, "Hf": {"Vzz_1e21_V_per_m2": -12.7, "asymmetry": 0.12, "isotope": "177Hf", "quadrupole_coupling_size_MHz": 1031, "highest_NQR_line_MHz": 221}, "P": {"Vzz_1e21_V_per_m2": 1.48, "asymmetry": 0.39}}}, "ground_state": {"method": "r²SCAN", "program": "dft", "energy_above_hull_meV_per_atom": 107, "magnetic_order": "none"}, "notes_on_the_results": {"notes": ["At Hf and P, a coarser mesh of k-points may change the gradient by up to a quarter, or by 0.04 × 10²¹ V/m² where it is small."]}, "run_times": {"this_property": ["r²SCAN single point with electric field gradients (10 atoms, 2,268 k-points): 24 s on 16 vCPUs (Intel Xeon).", "r²SCAN single point with electric field gradients (10 atoms, 1,078 k-points): 31 s on 4 vCPUs (AMD EPYC).", "Together these used 8.5 vCPU-minutes."]}}